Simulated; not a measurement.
{"formula": "TiRuAs", "space_group": "P-62m", "property": "Bader charges", "method": {"name": "r²SCAN, with Bader's analysis of the density", "program": "our DFT code", "known_error": "In our tests on over 100 crystals, our DFT code's and VASP's mean charges of an element differed by 0.01 e in the median, and by about 0.3 e at most, in perchlorates, where our DFT code's match a calculation with all the electrons."}, "notes": ["Sites are numbered by element in the order of the structure's list, and are given only where an element's atoms differ by 0.05 e or more.", "A Bader charge is not an oxidation state: in a salt it's usually smaller, and in an alloy it also counts how the atoms share the space.", "Our own script averages the atoms' charges, and gives any maximum of the density on a bond between two like atoms of a non-metal or metalloid to those atoms.", "Electrons between the atoms, as in an electride, count as an atom's unless the density has a maximum there."], "caution": "The crystal's structure or ground state is in some doubt; see the notes after the results.", "structure": {"cell": {"a": 6.404, "c": 3.776}, "sites": [["Ti", "3f", 0.4187, 0, 0], ["Ru", "3g", 0.7507, 0, 0.5], ["As", "1a", 0, 0, 0], ["As", "2d", "1/3", "2/3", 0.5]], "relaxed_in": "r²SCAN", "starting_structure": "a calculated one from the Open Quantum Materials Database"}, "values": {"mean_charges_e": {"Ti": 1.44, "Ru": -0.55, "As": -0.89}, "charges_of_unlike_sites_e": {"As1": -0.53, "As2": -1.07}, "mean_basin_volumes_Å3": {"Ti": 10.3, "Ru": 17.0, "As": 17.4}}, "ground_state": {"method": "r²SCAN", "program": "our DFT code", "energy_above_hull_meV_per_atom": 35, "magnetic_order": "none"}, "notes_on_the_results": {"notes": ["The remaining notes are on the crystal's structure and ground state.", "Another structure of this formula, one from the Materials Project in space group Ima2, lies 15 meV per atom below the crystal."]}, "run_times": {"this_property": ["Our DFT code, r²SCAN single point with Bader charges (9 atoms, 832 k-points): 39 s on 4 vCPUs (AMD EPYC)."]}}